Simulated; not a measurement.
{"material": "amorphous Sc₀.₆La₀.₄O₁.₅ on GaN", "family": "amorphous insulators on GaN and silicon carbide", "design": {"channel": "GaN", "host": "Sc", "guest": "La", "share": 0.4, "nitrogen": 0}, "what": "one cell of amorphous Sc₀.₆La₀.₄O₁.₅", "formula": "La16Sc24O60", "method": "Quenched from the melt with the learned potential PET-MAD, which also gave the vibrations, and relaxed with its cell in r²SCAN (our DFT code). The gap with vibrations is from one snapshot, so its difference from the gap at rest is noisy. A gap is at Γ. It passes over one filled level for every 20 anions, and up to as many empty ones that are spread over fewer than ten atoms. The optical permittivity is from r²SCAN in VASP.", "check_against_measurements": {"summary": "Barriers for holes were compared with 18 photoemission values from three groups, mostly of simple oxides on GaN. A change of insulator within one group's values was 0.63 eV off, against 1.03 eV for predicting no change, but among the metal oxides alone it was hardly better than predicting no change. Barriers for electrons failed the same check (1.6 eV off, no better than no change), and oxynitrides, the interface's own dipole and the other properties are unchecked.", "properties": {"barrier for holes": {"bar": "missed, with an error in a change of 0.63 eV, where 0.5 was allowed and predicting no change gives 1.03", "least_change_taken_as_resolved": "0.65 eV"}}, "failed": {"barrier for electrons": "an error in a change of 1.63 eV, against a bar of 0.50 and 1.60 for predicting no change"}}, "known_limit": "Against 12 measured cases on GaN and SiC, ten of this method's conduction edges were within about 0.8 eV, as often high as low. MgO's was about 3 eV too low, and that of an oxide of Al and Ti 1.5 eV too high. So a change in the barrier for electrons between insulators was no better than predicting none.", "caveats": ["By our own rule, a cell is partly crystallised if its cations' strongest Bragg peak is over half a perfect crystal's. Glassy ones have 0.15 to 0.4 of it, and some lie between.", "The hybrid's gaps of these glasses can miss those of real films by about 2 eV either way. Silica's is 9.9 eV against a measured 8.9 (Afanas'ev and Stesmans, 2000), and MgO's barriers on GaN are 2.3 eV for holes and 0.1 for electrons, against a measured 1.2 and 2.8 (Supardan and colleagues, 2019)."], "quench_ps": 13.8, "partly_crystallised": false, "density_g_cm3": 4.743, "optical_permittivity_zz": 4.131, "gap_ev": {"r2scan": 4.146, "hse06": 5.198, "dielectric_dependent_pbe0": 5.871, "dielectric_dependent_pbe0_with_vibrations": 5.561}, "cations": {"La": {"anions_around": 6.5, "median_bond_angstrom": 2.453}, "Sc": {"anions_around": 5.5, "median_bond_angstrom": 2.102}}, "largest_force_left_ev_angstrom": 0.04, "structure_from_learned_potential": {"lattice_angstrom": [[11.402, 0.0, 0.0], [0.0, 11.402, 0.0], [0.0, 0.0, 11.402]], "sites_fractional": [["O", 0.9138, 0.0803, 0.5194], ["La", 0.8369, 0.228, 0.3812], ["Sc", 0.6841, 0.3123, 0.1481], ["La", 0.9636, 0.141, 0.046], ["O", 0.0669, 0.005, 0.935], ["O", 0.4374, 0.7011, 0.6882], ["O", 0.8588, 0.7269, 0.4402], ["La", 0.5124, 0.1032, 0.3184], ["La", 0.8678, 0.1565, 0.6999], ["Sc", 0.4885, 0.0838, 0.6562], ["O", 0.6957, 0.7666, 0.6523], ["O", 0.9624, 0.3413, 0.7204], ["La", 0.2551, 0.0508, 0.8735], ["Sc", 0.8521, 0.4355, 0.6072], ["O", 0.7614, 0.2825, 0.579], ["O", 0.6872, 0.6428, 0.2842], ["O", 0.2267, 0.3543, 0.7861], ["O", 0.8409, 0.825, 0.2165], ["Sc", 0.3649, 0.2345, 0.0855], ["O", 0.1049, 0.3742, 0.2985], ["Sc", 0.0456, 0.6471, 0.9949], ["La", 0.745, 0.7068, 0.0745], ["O", 0.9954, 0.567, 0.5923], ["O", 0.8383, 0.0665, 0.8838], ["O", 0.4597, 0.692, 0.4349], ["Sc", 0.9825, 0.4489, 0.1744], ["O", 0.9746, 0.8208, 0.6416], ["Sc", 0.8493, 0.6886, 0.6131], ["O", 0.0572, 0.5141, 0.8753], ["La", 0.8574, 0.4268, 0.9058], ["O", 0.9149, 0.7789, 0.9838], ["O", 0.9126, 0.4057, 0.4469], ["Sc", 0.3768, 0.8396, 0.5043], ["O", 0.203, 0.6225, 0.6858], ["O", 0.1705, 0.1394, 0.4727], ["O", 0.6756, 0.9813, 0.356], ["O", 0.0812, 0.8751, 0.4145], ["La", 0.3452, 0.552, 0.5477], ["O", 0.6361, 0.9277, 0.0885], ["O", 0.501, 0.4493, 0.8519], ["O", 0.354, 0.6561, 0.9409], ["Sc", 0.1056, 0.4753, 0.717], ["Sc", 0.5884, 0.3023, 0.5409], ["O", 0.4253, 0.1759, 0.9246], ["Sc", 0.2404, 0.3006, 0.3734], ["O", 0.5939, 0.4612, 0.1113], ["La", 0.2054, 0.0094, 0.2889], ["O", 0.0785, 0.0936, 0.7005], ["O", 0.1811, 0.3842, 0.5427], ["La", 0.4449, 0.8177, 0.04], ["O", 0.999, 0.3376, 0.0317], ["O", 0.1811, 0.6344, 0.4338], ["Sc", 0.7573, 0.9739, 0.2056], ["O", 0.3297, 0.1542, 0.7031], ["O", 0.6025, 0.0059, 0.7757], ["O", 0.3784, 0.934, 0.3565], ["O", 0.5102, 0.4494, 0.5768], ["O", 0.1037, 0.7462, 0.1658], ["O", 0.317, 0.1883, 0.2582], ["La", 0.2445, 0.6043, 0.2299], ["O", 0.4344, 0.6367, 0.1611], ["O", 0.1359, 0.779, 0.9016], ["O", 0.8913, 0.5597, 0.0545], ["O", 0.6023, 0.7313, 0.9053], ["O", 0.0366, 0.9981, 0.1757], ["Sc", 0.1128, 0.7348, 0.5676], ["Sc", 0.0663, 0.4893, 0.4372], ["Sc", 0.2916, 0.7354, 0.801], ["Sc", 0.1672, 0.3824, 0.9712], ["O", 0.7371, 0.5501, 0.5261], ["La", 0.9414, 0.8908, 0.8307], ["Sc", 0.5533, 0.84, 0.7521], ["O", 0.8214, 0.3992, 0.2356], ["La", 0.5345, 0.5134, 0.3026], ["O", 0.3412, 0.4463, 0.3534], ["La", 0.6315, 0.1055, 0.9487], ["O", 0.2773, 0.9429, 0.082], ["O", 0.5407, 0.1975, 0.1331], ["La", 0.654, 0.7958, 0.439], ["Sc", 0.1829, 0.2234, 0.6387], ["O", 0.7443, 0.2774, 0.9855], ["Sc", 0.0639, 0.998, 0.5452], ["O", 0.3907, 0.8857, 0.8476], ["O", 0.8066, 0.5499, 0.7478], ["O", 0.2298, 0.8576, 0.6068], ["O", 0.557, 0.2395, 0.7141], ["O", 0.6327, 0.2987, 0.3564], ["O", 0.1316, 0.5195, 0.0915], ["Sc", 0.4555, 0.5226, 0.0063], ["O", 0.3363, 0.4004, 0.044], ["O", 0.7993, 0.1449, 0.1899], ["O", 0.4848, 0.1678, 0.5021], ["Sc", 0.9803, 0.7736, 0.3053], ["Sc", 0.8169, 0.5531, 0.3652], ["La", 0.6009, 0.5729, 0.7243], ["O", 0.5068, 0.9177, 0.5815], ["Sc", 0.4172, 0.3023, 0.8019], ["O", 0.2006, 0.2072, 0.012], ["O", 0.9822, 0.5855, 0.3011], ["Sc", 0.1132, 0.8848, 0.0576]]}, "structure_after_r2scan": {"lattice_angstrom": [[11.412, -0.022, 0.193], [-0.022, 11.33, -0.024], [0.193, -0.024, 11.542]], "sites_fractional": [["O", 0.9203, 0.0786, 0.5149], ["La", 0.8357, 0.2181, 0.3815], ["Sc", 0.6916, 0.3102, 0.1489], ["La", 0.9583, 0.1451, 0.0379], ["O", 0.0756, 0.0099, 0.9348], ["O", 0.4348, 0.6923, 0.7001], ["O", 0.8485, 0.7075, 0.4527], ["La", 0.5122, 0.117, 0.3182], ["La", 0.8714, 0.1513, 0.6955], ["Sc", 0.4997, 0.094, 0.6495], ["O", 0.685, 0.7608, 0.6506], ["O", 0.9546, 0.3443, 0.7232], ["La", 0.2673, 0.0607, 0.8762], ["Sc", 0.848, 0.4286, 0.6068], ["O", 0.7644, 0.27, 0.5745], ["O", 0.6914, 0.6355, 0.293], ["O", 0.2256, 0.3573, 0.7835], ["O", 0.8317, 0.8237, 0.2318], ["Sc", 0.3714, 0.2472, 0.0824], ["O", 0.1163, 0.3856, 0.2953], ["Sc", 0.0397, 0.6509, 0.9999], ["La", 0.7387, 0.6917, 0.0872], ["O", 0.9911, 0.5665, 0.5918], ["O", 0.8399, 0.0612, 0.879], ["O", 0.4631, 0.6985, 0.4391], ["Sc", 0.9847, 0.4467, 0.1743], ["O", 0.9718, 0.8208, 0.6429], ["Sc", 0.8493, 0.6925, 0.623], ["O", 0.0557, 0.5212, 0.8733], ["La", 0.8606, 0.4318, 0.9048], ["O", 0.9029, 0.7732, 0.982], ["O", 0.9158, 0.399, 0.449], ["Sc", 0.3726, 0.8495, 0.4832], ["O", 0.1981, 0.6294, 0.6842], ["O", 0.1785, 0.1426, 0.4695], ["O", 0.669, 0.9849, 0.3487], ["O", 0.0726, 0.8754, 0.4067], ["La", 0.3458, 0.557, 0.5495], ["O", 0.6331, 0.9237, 0.0815], ["O", 0.5068, 0.4402, 0.8676], ["O", 0.3427, 0.6526, 0.9553], ["Sc", 0.1026, 0.4758, 0.7154], ["Sc", 0.5971, 0.3224, 0.543], ["O", 0.4304, 0.1857, 0.9195], ["Sc", 0.2424, 0.3051, 0.3748], ["O", 0.609, 0.4663, 0.1141], ["La", 0.2039, 0.0197, 0.2798], ["O", 0.0822, 0.0962, 0.6938], ["O", 0.1773, 0.3865, 0.5432], ["La", 0.4461, 0.8186, 0.0427], ["O", 0.0046, 0.3392, 0.0278], ["O", 0.1808, 0.6357, 0.4305], ["Sc", 0.7513, 0.9714, 0.1979], ["O", 0.3389, 0.1572, 0.6981], ["O", 0.597, 0.0022, 0.7704], ["O", 0.3777, 0.9435, 0.3418], ["O", 0.4719, 0.4244, 0.6283], ["O", 0.0969, 0.7472, 0.1627], ["O", 0.3198, 0.196, 0.2546], ["La", 0.2452, 0.5911, 0.2209], ["O", 0.4386, 0.6439, 0.1679], ["O", 0.1321, 0.781, 0.9051], ["O", 0.8913, 0.5552, 0.0623], ["O", 0.5907, 0.6725, 0.9445], ["O", 0.036, 0.0068, 0.1705], ["Sc", 0.1123, 0.7357, 0.5639], ["Sc", 0.0652, 0.4918, 0.4376], ["Sc", 0.2888, 0.7263, 0.8158], ["Sc", 0.1747, 0.3883, 0.9701], ["O", 0.7022, 0.4989, 0.5219], ["La", 0.9535, 0.8895, 0.8357], ["Sc", 0.5364, 0.8459, 0.7246], ["O", 0.828, 0.3914, 0.2404], ["La", 0.5344, 0.5116, 0.2985], ["O", 0.3479, 0.4471, 0.3626], ["La", 0.6295, 0.112, 0.9383], ["O", 0.279, 0.9475, 0.0819], ["O", 0.5457, 0.2022, 0.1281], ["La", 0.6601, 0.7963, 0.4328], ["Sc", 0.1915, 0.2242, 0.6368], ["O", 0.7567, 0.2752, 0.9856], ["Sc", 0.0738, 0.9996, 0.5389], ["O", 0.3887, 0.8781, 0.8483], ["O", 0.8007, 0.5497, 0.7399], ["O", 0.2241, 0.8683, 0.5824], ["O", 0.5763, 0.2382, 0.716], ["O", 0.6327, 0.3059, 0.3504], ["O", 0.1275, 0.5224, 0.0866], ["Sc", 0.4726, 0.5345, 0.0107], ["O", 0.3378, 0.4162, 0.0649], ["O", 0.7978, 0.1431, 0.1879], ["O", 0.4977, 0.1826, 0.5027], ["Sc", 0.9765, 0.7683, 0.305], ["Sc", 0.8113, 0.5351, 0.3704], ["La", 0.5945, 0.5687, 0.7385], ["O", 0.4994, 0.9223, 0.573], ["Sc", 0.4271, 0.3149, 0.7815], ["O", 0.2104, 0.2166, 0.0112], ["O", 0.9766, 0.5816, 0.3039], ["Sc", 0.1172, 0.8904, 0.059]]}, "run_times": ["r²SCAN and HSE06 on the channel's crystal in our DFT code (4 atoms): 11 s on 16 vCPUs (Intel Xeon).", "melt, quench and vibrations of the glass with PET-MAD, 6 runs (100 atoms): 1,692 to 2,012 s each on 4 vCPUs (AMD EPYC).", "r²SCAN relaxation of the glass in our DFT code, 6 runs (100 atoms): 200 to 399 s each on 16 vCPUs (AMD EPYC, Intel Xeon).", "levels of the glass in our DFT code, once with HSE06 and twice with dielectric-dependent PBE0, 6 runs (100 atoms): 235 to 506 s each on 16 vCPUs (AMD EPYC, Intel Xeon).", "melt and quench of the insulator on the channel with PET-MAD, 10 runs (282 atoms): 1,252 to 2,584 s each on 16 vCPUs (AMD EPYC).", "r²SCAN relaxation of the stack in our DFT code, 10 runs (372 atoms): 445 to 986 s each on 16 vCPUs (Intel Xeon)."]}